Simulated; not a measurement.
{"formula": "La2ZnIn3", "space_group": "Pmm2", "property": "electric field gradients and quadrupole couplings", "method": {"name": "r²SCAN", "program": "dft", "known_error": "In our tests on 74 crystals, 83 quadrupole couplings of various elements lay typically 10% from the measured ones, and within 25% four times in five, though small ones can be far off."}, "notes": ["The gradients are for atoms at rest. Vzz is the tensor's principal value of largest size. A coupling is the size of eQVzz/h, for the isotope's tabulated quadrupole moment Q (Stone, IAEA, INDC(NDS)-0833, 2021). A site's number counts its element's sites in the structure's order.", "Spin–orbit coupling is left out, which can move the gradients at and beside In. In our tests it moved some heavy elements' by next to nothing, and Bi's in Bi₂Se₃ by over half."], "caution": "Some of these results are doubtful; see the notes after them.", "structure": {"cell": {"a": 4.014, "b": 4.843, "c": 8.401}, "sites": [["La", "1a", 0, 0, 0], ["La", "1b", 0, 0.5, 0.4929], ["Zn", "1c", 0.5, 0, 0.3258], ["In", "1c", 0.5, 0, 0.6488], ["In", "1d", 0.5, 0.5, 0.1749], ["In", "1d", 0.5, 0.5, 0.8311]], "relaxed_in": "r²SCAN", "starting_structure": "a calculated one from the Alexandria database"}, "values": {"sites": {"La1": {"Vzz_1e21_V_per_m2": 0.85, "asymmetry": 0.87, "isotope": "139La", "quadrupole_coupling_size_MHz": 4.22, "highest_NQR_line_MHz": 0.83}, "La2": {"Vzz_1e21_V_per_m2": -2.16, "asymmetry": 0.23, "isotope": "139La", "quadrupole_coupling_size_MHz": 10.8, "highest_NQR_line_MHz": 2.3}, "Zn": {"Vzz_1e21_V_per_m2": 4.54, "asymmetry": 0.11, "isotope": "67Zn", "quadrupole_coupling_size_MHz": 13.4, "highest_NQR_line_MHz": 4.01}, "In1": {"Vzz_1e21_V_per_m2": 6.9, "asymmetry": 0.5, "Vzz_axis": "along a", "isotope": "115In", "quadrupole_coupling_size_MHz": 129, "highest_NQR_line_MHz": 21.0}, "In2": {"Vzz_1e21_V_per_m2": 6.73, "asymmetry": 0.83, "Vzz_axis": "along a", "isotope": "115In", "quadrupole_coupling_size_MHz": 126, "highest_NQR_line_MHz": 19.7}, "In3": {"Vzz_1e21_V_per_m2": 5.12, "asymmetry": 0.1, "Vzz_axis": "along a", "isotope": "115In", "quadrupole_coupling_size_MHz": 95.6, "highest_NQR_line_MHz": 15.9}}}, "ground_state": {"method": "r²SCAN", "program": "dft", "energy_above_hull_meV_per_atom": 29, "magnetic_order": "none"}, "notes_on_the_results": {"notes": ["By Löwdin's projections, In1's p orbital along the axis of Vzz holds 0.77 electrons, and the two across it 0.82 each on average; In2's p orbital along the axis of Vzz holds 0.80 electrons, and the two across it 0.89 each on average; In3's p orbital along the axis of Vzz holds 0.76 electrons, and the two across it 0.74 each on average. These counts move charge from anions to cations, so they compare only between sites with like neighbours, and to about 0.03 electron. In our tests an imbalance of under 0.2 electron followed the gradient poorly.", "At La1, La2 and Zn, a coarser mesh of k-points may change the gradient by up to a quarter, or by 0.04 × 10²¹ V/m² where it is small.", "Where the asymmetry is near 1, Vzz's sign and axis say little.", "The remaining notes are on the crystal's structure and ground state.", "Another structure of this formula, one built by analogy with a form of Sr₂ZnIn₃, in space group Cm, lies 16 meV per atom below the crystal."]}, "run_times": {"this_property": ["r²SCAN single point with electric field gradients (6 atoms, 2,352 k-points): 38 s on 16 vCPUs (Intel Xeon).", "r²SCAN single point with electric field gradients (6 atoms, 1,144 k-points): 76 s on 4 vCPUs (Intel Xeon).", "r²SCAN single point (6 atoms, 540 k-points): 61 s on 4 vCPUs (Intel Xeon).", "Together these used 19 vCPU-minutes."]}}